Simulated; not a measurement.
{"material": "amorphous Al₂Ti₂O₇ on SiGe", "family": "amorphous insulators on silicon, germanium and other cubic channels", "design": {"channel": "SiGe", "host": "Al", "guest": "Ti", "share": 0.5, "nitrogen": 0}, "what": "one periodic stack of amorphous Al₂Ti₂O₇ and SiGe(001), with two interfaces", "formula": "Al24Ti24Ge44O100Si44", "method": "A stack is periodic, with two abrupt interfaces on SiGe(001), and has no native oxide, interlayer, hydrogen or fixed charge. The insulator has just enough extra anions to take the electrons of the faces' cut bonds. The channel is an unstrained, ordered cell of eight atoms, and not a random alloy. The insulator was melted and quenched between the faces by the learned potential PET-MAD, with every mass set to 25 u, under restraints that keep the channel whole, its back bonds free of anions, the anions apart and the film unpolarised. Then r²SCAN relaxed it for up to about eight steps at one k-point, with the channel's inner planes held, and lined up the two sides by the potentials at their atoms. The insulator's edges are medians over 6 cells of the glass alone, which PET-MAD quenched and r²SCAN relaxed. They are from PBE0 with 1/ε∞ of exact exchange, in one snapshot of PET-MAD's zero-point and 300 K vibrations. The channel's edges are HSE06's at r²SCAN's lattice, with the valence edge raised as spin–orbit coupling raises r²SCAN's. The code is our DFT code, but for the channel's lattice and spin–orbit shift and the glass's ε∞, which are VASP's.", "check_against_measurements": {"summary": "This method failed its check, against internal photoemission from one group on 12 channels and photoemission from seven groups on silicon. Between channels, a change in the insulator's conduction edge over the channel's valence edge was 0.68 eV off (root mean square), where 0.5 was allowed and predicting no change gives 0.70. A change of insulator was 0.69 eV off for electrons, against 0.64, and 0.87 for holes, against 0.92. Without silica, both were about twice as far off as predicting no change. Against internal photoemission, the conduction edges of insulators other than silica lay 0.5 eV too low on silicon, on average, and 0.5 eV too high on germanium. Barriers for holes were 0.7 eV too high on average, and Al₂O₃'s and HfO₂'s on silicon 0.9 to 2.3 eV too high. Nine of the alloy channels weren't compared, SiGe among them. The channel's gap, which the barrier for electrons subtracts, is unchecked, as are the density, the permittivity and the bonds.", "properties": {}}, "caveats": ["The potential feels no long-range field, and it sets where the ions near the interface end up, and so the interface's dipole. Melting eight pairs again in r²SCAN moved their mean barriers by up to 0.7 eV, and the standard errors leave that out.", "A stack has a gap if r²SCAN gives it over 0.3 eV at its one k-point. The others are averaged in, and the mean is unsound if they are the majority.", "By our own rule, a cell is partly crystallised if its cations' strongest Bragg peak is over half a perfect crystal's. Glassy ones have 0.15 to 0.4 of it, and some lie between.", "The hybrid's gaps of these glasses can miss those of real films by about 2 eV either way. Silica's is 9.9 eV against a measured 8.9 (Afanas'ev and Stesmans, 2000)."], "this_stack": {"electron_barrier_ev": 1.385, "hole_barrier_ev": 3.299, "r2scan_gap_at_one_k_point_ev": 0.375}, "mean_of_all_stacks": {"electron_barrier_ev": 1.035, "hole_barrier_ev": 3.654, "percent_with_a_gap": 80.0}, "partly_crystallised": false, "strongest_bragg_peak_of_the_cations": 0.171, "mean_atom_of_the_channel_faces": {"bonds_to_insulator_anions": 1.938, "bonds_to_insulator_cations": 0.0, "bonds_along_the_face": 0.0, "share_with_under_four_bonds": 0.062}, "largest_force_left_ev_angstrom": 0.08, "quench_ps": 13.8, "structure_from_learned_potential": {"lattice_angstrom": [[11.106, 0.0, 0.0], [0.0, 11.106, 0.0], [0.0, 0.0, 31.451]], "sites_fractional": [["Si", 0.0281, 0.0426, 0.4502], ["Ge", 0.2416, 0.2466, 0.4394], ["Si", 0.0402, 0.5017, 0.4491], ["Ge", 0.2325, 0.734, 0.4444], ["Si", 0.5355, 0.0243, 0.4394], ["Ge", 0.7429, 0.2406, 0.4333], ["Si", 0.544, 0.5206, 0.4435], ["Ge", 0.746, 0.7418, 0.4411], ["Si", 0.123, 0.3762, 0.3956], ["Ge", 0.3848, 0.1252, 0.3983], ["Si", 0.1182, 0.8847, 0.4036], ["Ge", 0.3882, 0.6257, 0.4024], ["Si", 0.6257, 0.3825, 0.3937], ["Ge", 0.8918, 0.1226, 0.3967], ["Si", 0.6252, 0.8744, 0.3963], ["Ge", 0.8934, 0.6161, 0.4031], ["Si", 0.0043, 0.2523, 0.352], ["Ge", 0.2481, 0.0007, 0.3559], ["Si", 0.0048, 0.7526, 0.3566], ["Ge", 0.2535, 0.5041, 0.3549], ["Si", 0.5023, 0.2528, 0.3528], ["Ge", 0.7531, 0.0009, 0.3536], ["Si", 0.5024, 0.7502, 0.3539], ["Ge", 0.7565, 0.5081, 0.3537], ["Si", 0.1223, 0.125, 0.309], ["Ge", 0.3778, 0.375, 0.309], ["Si", 0.1223, 0.625, 0.309], ["Ge", 0.3778, 0.875, 0.309], ["Si", 0.6223, 0.125, 0.309], ["Ge", 0.8778, 0.375, 0.309], ["Si", 0.6223, 0.625, 0.309], ["Ge", 0.8778, 0.875, 0.309], ["Si", 0.0027, 0.0, 0.2648], ["Ge", 0.2472, 0.25, 0.2648], ["Si", 0.0027, 0.5, 0.2648], ["Ge", 0.2472, 0.75, 0.2648], ["Si", 0.5027, 0.0, 0.2648], ["Ge", 0.7472, 0.25, 0.2648], ["Si", 0.5027, 0.5, 0.2648], ["Ge", 0.7472, 0.75, 0.2648], ["Si", 0.1223, 0.375, 0.2207], ["Ge", 0.3778, 0.125, 0.2207], ["Si", 0.1223, 0.875, 0.2207], ["Ge", 0.3778, 0.625, 0.2207], ["Si", 0.6223, 0.375, 0.2207], ["Ge", 0.8778, 0.125, 0.2207], ["Si", 0.6223, 0.875, 0.2207], ["Ge", 0.8778, 0.625, 0.2207], ["Si", 0.0027, 0.25, 0.1766], ["Ge", 0.2472, 0.0, 0.1766], ["Si", 0.0027, 0.75, 0.1766], ["Ge", 0.2472, 0.5, 0.1766], ["Si", 0.5027, 0.25, 0.1766], ["Ge", 0.7472, 0.0, 0.1766], ["Si", 0.5027, 0.75, 0.1766], ["Ge", 0.7472, 0.5, 0.1766], ["Si", 0.1223, 0.125, 0.1324], ["Ge", 0.3778, 0.375, 0.1324], ["Si", 0.1223, 0.625, 0.1324], ["Ge", 0.3778, 0.875, 0.1324], ["Si", 0.6223, 0.125, 0.1324], ["Ge", 0.8778, 0.375, 0.1324], ["Si", 0.6223, 0.625, 0.1324], ["Ge", 0.8778, 0.875, 0.1324], ["Si", 0.0061, 0.9983, 0.0866], ["Ge", 0.2479, 0.2485, 0.0877], ["Si", 0.9986, 0.5074, 0.0893], ["Ge", 0.2483, 0.7486, 0.0867], ["Si", 0.5011, 0.0032, 0.0903], ["Ge", 0.7515, 0.244, 0.0898], ["Si", 0.5044, 0.499, 0.088], ["Ge", 0.7488, 0.7486, 0.087], ["Si", 0.1202, 0.3812, 0.0483], ["Ge", 0.3813, 0.1241, 0.0446], ["Si", 0.1234, 0.8723, 0.0408], ["Ge", 0.3906, 0.6294, 0.0425], ["Si", 0.6192, 0.3624, 0.0476], ["Ge", 0.8904, 0.1338, 0.0442], ["Si", 0.621, 0.8813, 0.0475], ["Ge", 0.8847, 0.6324, 0.0409], ["Si", 0.9892, 0.2847, 0.001], ["Ge", 0.271, 0.9858, 0.999], ["Si", 0.0362, 0.7255, 0.994], ["Ge", 0.2449, 0.5056, 0.0032], ["Si", 0.5248, 0.2218, 0.0003], ["Ge", 0.7396, 0.0201, 0.0061], ["Si", 0.488, 0.7837, 0.0007], ["Ge", 0.7648, 0.4715, 0.008], ["O", 0.3439, 0.1387, 0.7875], ["Ti", 0.8832, 0.9218, 0.8124], ["O", 0.1937, 0.6603, 0.6873], ["Ti", 0.9485, 0.6442, 0.5676], ["O", 0.3477, 0.9744, 0.6466], ["O", 0.4931, 0.9809, 0.4855], ["O", 0.0042, 0.0408, 0.9206], ["O", 0.5733, 0.3239, 0.6697], ["O", 0.8219, 0.6121, 0.533], ["O", 0.9251, 0.2485, 0.5561], ["O", 0.8024, 0.9571, 0.9607], ["Al", 0.127, 0.1355, 0.927], ["Ti", 0.3283, 0.2556, 0.745], ["O", 0.9171, 0.3006, 0.8234], ["O", 0.7892, 0.8284, 0.4846], ["O", 0.7063, 0.9113, 0.8133], ["O", 0.3125, 0.8628, 0.7381], ["O", 0.3653, 0.2516, 0.6279], ["O", 0.116, 0.4574, 0.8312], ["O", 0.2709, 0.447, 0.6398], ["Al", 0.4194, 0.3837, 0.6601], ["Ti", 0.0316, 0.1788, 0.5995], ["Ti", 0.8722, 0.9013, 0.528], ["Ti", 0.567, 0.9225, 0.8462], ["O", 0.9559, 0.0584, 0.8241], ["O", 0.5789, 0.6051, 0.5609], ["O", 0.0353, 0.5386, 0.6555], ["O", 0.5854, 0.8796, 0.7331], ["Ti", 0.238, 0.3299, 0.8545], ["Al", 0.1132, 0.9501, 0.6144], ["O", 0.5686, 0.7364, 0.9616], ["O", 0.019, 0.4357, 0.4935], ["Al", 0.0755, 0.2674, 0.7007], ["O", 0.2897, 0.342, 0.4802], ["O", 0.2709, 0.7674, 0.4973], ["O", 0.7999, 0.3013, 0.4795], ["Ti", 0.4847, 0.1796, 0.8121], ["Ti", 0.5145, 0.2308, 0.9004], ["Ti", 0.6662, 0.9238, 0.6178], ["Ti", 0.7752, 0.2727, 0.8543], ["O", 0.9027, 0.6903, 0.6212], ["O", 0.129, 0.6146, 0.4558], ["O", 0.8334, 0.6095, 0.8256], ["O", 0.4243, 0.1404, 0.7016], ["O", 0.8789, 0.3722, 0.9866], ["O", 0.0764, 0.8439, 0.6505], ["O", 0.2436, 0.4416, 0.8952], ["Ti", 0.9123, 0.1669, 0.7769], ["Ti", 0.5422, 0.0842, 0.5306], ["Al", 0.777, 0.2597, 0.5327], ["Ti", 0.2217, 0.7417, 0.5519], ["O", 0.6524, 0.1419, 0.7309], ["Ti", 0.6388, 0.7464, 0.9094], ["O", 0.412, 0.283, 0.859], ["O", 0.9573, 0.7951, 0.7851], ["O", 0.5309, 0.0257, 0.7895], ["O", 0.7607, 0.9022, 0.5696], ["Al", 0.4114, 0.3611, 0.5141], ["O", 0.6762, 0.2014, 0.8122], ["O", 0.1362, 0.6195, 0.9904], ["Al", 0.2773, 0.3502, 0.595], ["Ti", 0.5773, 0.1641, 0.6808], ["O", 0.8336, 0.0173, 0.7608], ["O", 0.1206, 0.4129, 0.7194], ["O", 0.6313, 0.1315, 0.45], ["O", 0.676, 0.4944, 0.9619], ["O", 0.8267, 0.2898, 0.7466], ["O", 0.9893, 0.028, 0.5882], ["O", 0.9124, 0.6983, 0.705], ["O", 0.5009, 0.573, 0.8035], ["O", 0.1205, 0.6218, 0.5637], ["O", 0.4905, 0.31, 0.7741], ["Al", 0.0358, 0.701, 0.6642], ["O", 0.2844, 0.6652, 0.8559], ["Al", 0.8011, 0.7209, 0.6632], ["O", 0.2233, 0.8894, 0.5789], ["O", 0.1724, 0.2068, 0.8795], ["O", 0.64, 0.333, 0.8931], ["O", 0.6197, 0.4621, 0.7311], ["O", 0.7084, 0.4209, 0.8098], ["Al", 0.6745, 0.0012, 0.7601], ["O", 0.3738, 0.4404, 0.5626], ["O", 0.4521, 0.8282, 0.8071], ["O", 0.6269, 0.5892, 0.872], ["Al", 0.4723, 0.4958, 0.7523], ["O", 0.2231, 0.2095, 0.6997], ["O", 0.457, 0.219, 0.5295], ["O", 0.9542, 0.4691, 0.5816], ["O", 0.6707, 0.6494, 0.6807], ["O", 0.2425, 0.0529, 0.9507], ["O", 0.9892, 0.7968, 0.5427], ["O", 0.0223, 0.6086, 0.8774], ["O", 0.8519, 0.4232, 0.8843], ["Al", 0.6058, 0.7207, 0.7247], ["O", 0.7913, 0.662, 0.9167], ["O", 0.8997, 0.8595, 0.8715], ["Ti", 0.2977, 0.7046, 0.7296], ["Al", 0.6679, 0.5755, 0.8136], ["Ti", 0.679, 0.3228, 0.7624], ["Al", 0.1755, 0.5679, 0.87], ["Ti", 0.8596, 0.9993, 0.9079], ["O", 0.2457, 0.5975, 0.7682], ["O", 0.9553, 0.0131, 0.4926], ["O", 0.6369, 0.0758, 0.6385], ["O", 0.135, 0.1378, 0.4611], ["O", 0.6954, 0.1276, 0.5385], ["O", 0.9964, 0.7683, 0.9482], ["O", 0.0736, 0.2415, 0.9637], ["O", 0.0337, 0.1777, 0.7435], ["Ti", 0.7198, 0.4967, 0.9071], ["Al", 0.4224, 0.6903, 0.8346], ["O", 0.5064, 0.7749, 0.8748], ["O", 0.1437, 0.3007, 0.5709], ["O", 0.4645, 0.2615, 0.955], ["O", 0.7945, 0.1436, 0.8883], ["O", 0.9869, 0.5326, 0.775], ["Ti", 0.402, 0.8819, 0.6053], ["Al", 0.0201, 0.3751, 0.5437], ["O", 0.5014, 0.5112, 0.6396], ["O", 0.5376, 0.8198, 0.6287], ["O", 0.6298, 0.1274, 0.986], ["O", 0.3758, 0.4126, 0.7154], ["O", 0.2473, 0.3449, 0.787], ["O", 0.4945, 0.9842, 0.5737], ["Al", 0.6438, 0.4843, 0.6712], ["Al", 0.9321, 0.7229, 0.8998], ["Ti", 0.6784, 0.5319, 0.5271], ["O", 0.7035, 0.3903, 0.5508], ["O", 0.3811, 0.872, 0.9855], ["Al", 0.4451, 0.9145, 0.7606], ["O", 0.5245, 0.0851, 0.8692], ["Al", 0.3049, 0.1253, 0.6586], ["O", 0.4586, 0.6509, 0.7267], ["Al", 0.9278, 0.4355, 0.6359], ["Ti", 0.9397, 0.4841, 0.835], ["Ti", 0.887, 0.6648, 0.7643], ["O", 0.5197, 0.4548, 0.4891], ["Al", 0.1734, 0.5037, 0.6771], ["O", 0.6746, 0.899, 0.8939], ["Al", 0.1456, 0.4711, 0.7729], ["O", 0.3579, 0.7018, 0.5848], ["O", 0.762, 0.8703, 0.6587], ["O", 0.7873, 0.4546, 0.6546], ["Al", 0.4507, 0.5702, 0.59], ["O", 0.7075, 0.6733, 0.7668], ["O", 0.9978, 0.2855, 0.6503], ["O", 0.6481, 0.6157, 0.4628], ["O", 0.1617, 0.1034, 0.6289]]}, "structure_after_r2scan": {"lattice_angstrom": [[11.106, 0.0, 0.0], [0.0, 11.106, 0.0], [0.0, 0.0, 31.451]], "sites_fractional": [["Si", 0.0212, 0.0357, 0.4474], ["Ge", 0.2336, 0.2397, 0.4377], ["Si", 0.0348, 0.4994, 0.4455], ["Ge", 0.2278, 0.7302, 0.4419], ["Si", 0.5335, 0.022, 0.4369], ["Ge", 0.7371, 0.2444, 0.4318], ["Si", 0.5354, 0.5153, 0.4403], ["Ge", 0.7357, 0.7373, 0.4401], ["Si", 0.1207, 0.3719, 0.3942], ["Ge", 0.38, 0.1221, 0.3979], ["Si", 0.1147, 0.8802, 0.4026], ["Ge", 0.3829, 0.6246, 0.4012], ["Si", 0.6204, 0.3797, 0.3915], ["Ge", 0.8877, 0.1257, 0.3966], ["Si", 0.622, 0.8705, 0.3952], ["Ge", 0.887, 0.6155, 0.4035], ["Si", 0.0017, 0.2503, 0.3509], ["Ge", 0.2449, 0.9974, 0.355], ["Si", 0.0011, 0.7497, 0.356], ["Ge", 0.2511, 0.501, 0.354], ["Si", 0.4977, 0.2488, 0.3519], ["Ge", 0.7514, 0.9998, 0.3534], ["Si", 0.4997, 0.748, 0.3528], ["Ge", 0.7536, 0.5061, 0.353], ["Si", 0.1223, 0.125, 0.309], ["Ge", 0.3778, 0.375, 0.309], ["Si", 0.1223, 0.625, 0.309], ["Ge", 0.3778, 0.875, 0.309], ["Si", 0.6223, 0.125, 0.309], ["Ge", 0.8778, 0.375, 0.309], ["Si", 0.6223, 0.625, 0.309], ["Ge", 0.8778, 0.875, 0.309], ["Si", 0.0027, 0.0, 0.2648], ["Ge", 0.2472, 0.25, 0.2648], ["Si", 0.0027, 0.5, 0.2648], ["Ge", 0.2472, 0.75, 0.2648], ["Si", 0.5027, 0.0, 0.2648], ["Ge", 0.7472, 0.25, 0.2648], ["Si", 0.5027, 0.5, 0.2648], ["Ge", 0.7472, 0.75, 0.2648], ["Si", 0.1223, 0.375, 0.2207], ["Ge", 0.3778, 0.125, 0.2207], ["Si", 0.1223, 0.875, 0.2207], ["Ge", 0.3778, 0.625, 0.2207], ["Si", 0.6223, 0.375, 0.2207], ["Ge", 0.8778, 0.125, 0.2207], ["Si", 0.6223, 0.875, 0.2207], ["Ge", 0.8778, 0.625, 0.2207], ["Si", 0.0027, 0.25, 0.1766], ["Ge", 0.2472, 0.0, 0.1766], ["Si", 0.0027, 0.75, 0.1766], ["Ge", 0.2472, 0.5, 0.1766], ["Si", 0.5027, 0.25, 0.1766], ["Ge", 0.7472, 0.0, 0.1766], ["Si", 0.5027, 0.75, 0.1766], ["Ge", 0.7472, 0.5, 0.1766], ["Si", 0.1223, 0.125, 0.1324], ["Ge", 0.3778, 0.375, 0.1324], ["Si", 0.1223, 0.625, 0.1324], ["Ge", 0.3778, 0.875, 0.1324], ["Si", 0.6223, 0.125, 0.1324], ["Ge", 0.8778, 0.375, 0.1324], ["Si", 0.6223, 0.625, 0.1324], ["Ge", 0.8778, 0.875, 0.1324], ["Si", 0.0042, 0.9991, 0.0863], ["Ge", 0.2477, 0.2491, 0.0881], ["Si", 0.9956, 0.5091, 0.0888], ["Ge", 0.2443, 0.7507, 0.0865], ["Si", 0.4985, 0.0049, 0.0897], ["Ge", 0.7497, 0.2451, 0.0893], ["Si", 0.5042, 0.4982, 0.0882], ["Ge", 0.7475, 0.7498, 0.0868], ["Si", 0.1129, 0.3748, 0.0482], ["Ge", 0.3768, 0.1247, 0.043], ["Si", 0.1195, 0.8728, 0.0389], ["Ge", 0.3951, 0.6332, 0.0426], ["Si", 0.6167, 0.3624, 0.0461], ["Ge", 0.887, 0.1328, 0.0428], ["Si", 0.6188, 0.8823, 0.0469], ["Ge", 0.8788, 0.6314, 0.039], ["Si", 0.984, 0.2829, 0.9988], ["Ge", 0.2671, 0.985, 0.9975], ["Si", 0.0276, 0.7271, 0.9928], ["Ge", 0.227, 0.5258, 0.0141], ["Si", 0.5214, 0.222, 0.9992], ["Ge", 0.7338, 0.021, 0.0052], ["Si", 0.4855, 0.7892, 0.9998], ["Ge", 0.7619, 0.4683, 0.0064], ["O", 0.3265, 0.1353, 0.7842], ["Ti", 0.8665, 0.9181, 0.8099], ["O", 0.1773, 0.6569, 0.684], ["Ti", 0.9267, 0.6425, 0.563], ["O", 0.3246, 0.9697, 0.6445], ["O", 0.491, 0.9798, 0.4835], ["O", 0.9931, 0.0386, 0.9173], ["O", 0.556, 0.3176, 0.6665], ["O", 0.8074, 0.6001, 0.5267], ["O", 0.9091, 0.2465, 0.5524], ["O", 0.7903, 0.9566, 0.9584], ["Al", 0.1175, 0.1306, 0.9252], ["Ti", 0.3091, 0.2518, 0.7414], ["O", 0.8998, 0.2953, 0.8197], ["O", 0.7634, 0.8284, 0.4845], ["O", 0.6887, 0.9074, 0.8117], ["O", 0.296, 0.8549, 0.7374], ["O", 0.3477, 0.2471, 0.6243], ["O", 0.0977, 0.4533, 0.8283], ["O", 0.2539, 0.4428, 0.6365], ["Al", 0.4025, 0.3783, 0.6568], ["Ti", 0.0132, 0.1762, 0.5959], ["Ti", 0.846, 0.9071, 0.5263], ["Ti", 0.55, 0.9189, 0.8454], ["O", 0.9474, 0.0514, 0.8195], ["O", 0.5636, 0.6005, 0.5562], ["O", 0.0202, 0.5349, 0.6512], ["O", 0.5664, 0.8736, 0.7317], ["Ti", 0.2209, 0.3227, 0.8515], ["Al", 0.0943, 0.9457, 0.6099], ["O", 0.5627, 0.7335, 0.9609], ["O", 0.0089, 0.43, 0.4891], ["Al", 0.0554, 0.2648, 0.6971], ["O", 0.2801, 0.3335, 0.4792], ["O", 0.265, 0.7634, 0.4953], ["O", 0.7733, 0.3121, 0.4799], ["Ti", 0.465, 0.1777, 0.8096], ["Ti", 0.4979, 0.2284, 0.8985], ["Ti", 0.6456, 0.916, 0.6175], ["Ti", 0.7584, 0.2686, 0.8513], ["O", 0.8799, 0.6821, 0.6179], ["O", 0.1272, 0.609, 0.4536], ["O", 0.8164, 0.6073, 0.8226], ["O", 0.4037, 0.1378, 0.6982], ["O", 0.876, 0.3719, 0.9838], ["O", 0.0559, 0.8378, 0.6452], ["O", 0.2233, 0.4327, 0.8923], ["Ti", 0.8976, 0.1619, 0.7744], ["Ti", 0.5326, 0.0749, 0.5302], ["Al", 0.758, 0.2564, 0.5316], ["Ti", 0.2114, 0.7356, 0.5488], ["O", 0.6298, 0.1375, 0.7294], ["Ti", 0.627, 0.7441, 0.9079], ["O", 0.396, 0.2804, 0.856], ["O", 0.9368, 0.793, 0.7809], ["O", 0.5117, 0.0201, 0.7885], ["O", 0.7334, 0.895, 0.569], ["Al", 0.4032, 0.3539, 0.5119], ["O", 0.6558, 0.1988, 0.81], ["O", 0.1328, 0.6239, 0.9854], ["Al", 0.2607, 0.3465, 0.5915], ["Ti", 0.5581, 0.1586, 0.6786], ["O", 0.8122, 0.0158, 0.7594], ["O", 0.1008, 0.41, 0.716], ["O", 0.6313, 0.1274, 0.4453], ["O", 0.6713, 0.4896, 0.9599], ["O", 0.8082, 0.2817, 0.7431], ["O", 0.9702, 0.0257, 0.5841], ["O", 0.8955, 0.6908, 0.7017], ["O", 0.4861, 0.5673, 0.8012], ["O", 0.0989, 0.6243, 0.557], ["O", 0.4704, 0.3091, 0.772], ["Al", 0.0174, 0.6961, 0.6603], ["O", 0.2711, 0.6549, 0.8537], ["Al", 0.782, 0.7122, 0.6604], ["O", 0.206, 0.8838, 0.5752], ["O", 0.1603, 0.197, 0.8763], ["O", 0.6238, 0.3292, 0.8898], ["O", 0.6022, 0.4544, 0.7279], ["O", 0.6951, 0.4174, 0.8064], ["Al", 0.6539, 0.9967, 0.7587], ["O", 0.3609, 0.4345, 0.5596], ["O", 0.4384, 0.8209, 0.8067], ["O", 0.6117, 0.5859, 0.8695], ["Al", 0.4563, 0.4878, 0.7502], ["O", 0.2037, 0.2082, 0.6956], ["O", 0.4537, 0.2128, 0.5271], ["O", 0.9385, 0.466, 0.5778], ["O", 0.6515, 0.6418, 0.678], ["O", 0.2343, 0.0496, 0.9487], ["O", 0.9554, 0.7977, 0.5408], ["O", 0.0066, 0.607, 0.8742], ["O", 0.8361, 0.4188, 0.8807], ["Al", 0.5872, 0.7154, 0.7217], ["O", 0.7784, 0.6588, 0.9134], ["O", 0.8854, 0.8563, 0.8693], ["Ti", 0.2804, 0.6977, 0.7273], ["Al", 0.6523, 0.5711, 0.8113], ["Ti", 0.6624, 0.3175, 0.7597], ["Al", 0.1588, 0.5614, 0.8676], ["Ti", 0.8479, 0.9957, 0.9059], ["O", 0.2261, 0.5903, 0.7652], ["O", 0.943, 0.0046, 0.4886], ["O", 0.619, 0.0709, 0.6364], ["O", 0.1291, 0.1294, 0.4592], ["O", 0.6894, 0.1157, 0.5351], ["O", 0.9841, 0.766, 0.9467], ["O", 0.0658, 0.2395, 0.9608], ["O", 0.0151, 0.1712, 0.7389], ["Ti", 0.7057, 0.493, 0.9048], ["Al", 0.4101, 0.683, 0.8342], ["O", 0.491, 0.771, 0.8746], ["O", 0.127, 0.2969, 0.5676], ["O", 0.4573, 0.2597, 0.9538], ["O", 0.7813, 0.1366, 0.8834], ["O", 0.9673, 0.5275, 0.7721], ["Ti", 0.3825, 0.875, 0.6043], ["Al", 0.0047, 0.3731, 0.5399], ["O", 0.486, 0.505, 0.6362], ["O", 0.5162, 0.8128, 0.629], ["O", 0.6265, 0.1291, 0.984], ["O", 0.3587, 0.4067, 0.7123], ["O", 0.225, 0.3382, 0.7836], ["O", 0.4754, 0.9758, 0.5726], ["Al", 0.6271, 0.477, 0.6683], ["Al", 0.9194, 0.7211, 0.8983], ["Ti", 0.6627, 0.5192, 0.5241], ["O", 0.6819, 0.3823, 0.5525], ["O", 0.3789, 0.8739, 0.9825], ["Al", 0.4275, 0.9059, 0.7603], ["O", 0.5069, 0.0826, 0.8676], ["Al", 0.2851, 0.1222, 0.6551], ["O", 0.4412, 0.6432, 0.7244], ["Al", 0.9107, 0.4337, 0.6319], ["Ti", 0.9229, 0.4825, 0.8321], ["Ti", 0.8676, 0.6604, 0.7609], ["O", 0.5105, 0.4468, 0.4858], ["Al", 0.1568, 0.5004, 0.6739], ["O", 0.6595, 0.8968, 0.8923], ["Al", 0.1253, 0.4656, 0.7699], ["O", 0.3434, 0.6944, 0.5831], ["O", 0.7422, 0.8621, 0.6583], ["O", 0.7705, 0.449, 0.6513], ["Al", 0.4383, 0.5641, 0.5866], ["O", 0.6903, 0.6675, 0.7635], ["O", 0.9798, 0.2827, 0.6465], ["O", 0.6388, 0.6093, 0.4598], ["O", 0.1431, 0.0987, 0.6247]]}, "definitions": "The barrier for holes is the channel's valence edge less the insulator's, and that for electrons is the insulator's conduction edge less the channel's. By our own rule, the glass's valence edge passes over one filled level for every 20 anions, which in oxides usually puts it 0.2 to 0.7 eV under the highest, and with nitrogen can put it further. Its conduction edge passes over up to as many empty levels that are spread over fewer than ten atoms.", "run_times": ["r²SCAN and HSE06 on the channel's crystal in our DFT code (8 atoms): 40 s on 16 vCPUs (AMD EPYC).", "melt, quench and vibrations of the glass with PET-MAD, 6 runs (110 atoms): 818 to 1,363 s each on 4 vCPUs (Intel Xeon).", "r²SCAN relaxation of the glass in our DFT code, 6 runs (110 atoms): 114 to 442 s each on 16 vCPUs (AMD EPYC, Intel Xeon).", "levels of the glass in our DFT code, once with HSE06 and twice with dielectric-dependent PBE0, 6 runs (110 atoms): 258 to 387 s each on 16 vCPUs (AMD EPYC, Intel Xeon).", "melt and quench of the insulator on the channel with PET-MAD, 10 runs (236 atoms): 1,101 to 1,605 s each on 16 vCPUs (AMD EPYC).", "r²SCAN relaxation of the stack in our DFT code, 10 runs (236 atoms): 175 to 924 s each on 16 vCPUs (AMD EPYC, Intel Xeon)."]}